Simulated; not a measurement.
{"formula": "LaPd3Bi3", "space_group": "P6_3/m", "property": "orbital make-up of the electronic states", "method": {"name": "r²SCAN+rVV10, with Löwdin's projections of the states", "program": "our DFT code", "known_error": "In our tests on 61 crystals, our DFT code and VASP agreed within 0.05 eV on a centre and 1 point on a share nine times in ten, but another choice of orbitals often changes a share by 10 to 60% of itself, and typically moves a centre by 0.1 eV, or by 0.3 for an early metal's d and 0.7 for a metal's p."}, "notes": ["Our DFT code projects the states on free atoms' orbitals, made orthogonal by Löwdin's method, and our own script averages over energy, so counts and shares are approximate.", "A shell's centre is the mean energy of the middle 80% of its filled states, over all its element's atoms, and its marks are the means around their 10% and 90% points. Its count includes its share of the bonds, so a formally empty shell has one too.", "Energies are from the Fermi level, and states are counted down to −12 eV, or −17 for La 5d, Bi 6s and Bi 6p. A shell may have gaps between its marks, so its centre is a mean and needn't be a level. Weight in a distant band can pull a mark far out, and the centre too.", "Densities of states are of both spins, and are converged to about 5%, except beside narrow peaks and in dips. Those at the Fermi level are averaged over about 0.1 eV, so beside a steep edge they take in its tail.", "The rest of the states lies in shells that aren't named, such as most elements' outer s, or in no orbital, as between the atoms. Most metals' empty p shells aren't projected on, so their neighbours' counts and shares take in part of that weight.", "The d shell of La is wide enough to take in part of the neighbours' states, so its weight in the filled states and at the Fermi level can be too high.", "The f shell of La is empty in the free atom, so its count is mixed in from other states, and its weight in the filled states and at the Fermi level depends much on the projection.", "These states are calculated without spin–orbit coupling, which would split Bi 6p."], "structure": {"cell": {"a": 9.104, "c": 4.746}, "sites": [["La", "2c", "1/3", "2/3", 0.25], ["Pd", "6h", 0.4658, 0.0721, 0.25], ["Bi", "6h", 0.291, 0.2529, 0.25]], "relaxed_in": "r²SCAN+rVV10", "starting_structure": "a calculated one from the Alexandria database"}, "values": {"filled_shells": {"La 5d": {"electrons_per_atom": 2.0, "centre_eV": -2.47, "lower_mark_eV": -6.7, "upper_mark_eV": -0.3}, "La 4f": {"electrons_per_atom": 0.2, "centre_eV": -2.3, "lower_mark_eV": -4.1, "upper_mark_eV": -0.4}, "Pd 4d": {"electrons_per_atom": 9.3, "centre_eV": -3.06, "lower_mark_eV": -4.3, "upper_mark_eV": -1.8}, "Bi 6s": {"electrons_per_atom": 1.8, "centre_eV": -10.79, "lower_mark_eV": -12.2, "upper_mark_eV": -4.5}, "Bi 6p": {"electrons_per_atom": 3.2, "centre_eV": -2.93, "lower_mark_eV": -5.4, "upper_mark_eV": -0.5}}, "states_at_the_fermi_level_per_eV_per_atom": 0.64, "mean_states_per_eV_per_atom_in_ranges_from_the_fermi_level": {"−1.5 to 0 eV": 0.59, "−0.3 to 0 eV": 0.59, "0 to 0.3 eV": 0.56, "0 to 1.5 eV": 0.43}, "shares_at_the_fermi_level_percent": {"Bi 6p": 50, "La 5d": 18, "Pd 4d": 17, "Bi 6s": 4, "La 4f": 1, "the rest": 10}, "states_at_the_fermi_level_per_eV_per_atom_of_its_element": {"La 5d": 0.81, "La 4f": 0.061, "Pd 4d": 0.25, "Bi 6s": 0.059, "Bi 6p": 0.75}}, "ground_state": {"method": "r²SCAN+rVV10", "program": "our DFT code", "energy_above_hull_meV_per_atom": 82, "magnetic_order": "none"}, "notes_on_the_results": {"notes": ["Within 1.5 eV of the Fermi level the density of states, per eV and atom and averaged over about 0.1 eV, is highest (0.69) at −1.40 eV. Within 1.5 eV of the Fermi level it is lowest (0.20) at +0.55 eV."]}, "run_times": {"this_property": ["Our DFT code, r²SCAN+rVV10 single point with density of states (14 atoms, 200 k-points, 1,134-point k-mesh for the density of states): 49 s on 16 vCPUs (Intel Xeon)."]}}